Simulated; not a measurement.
{"material": "amorphous SiO₂/largely crystalline HfO₂ with an oxide layer of 50% B and 50% Ra", "family": "dipole layers between amorphous silica and largely crystalline hafnia", "design": {"dopant": "Ra", "codopant": "B", "share": 50}, "added_cations_1e14_per_cm2": {"B": 3.63, "Ra": 3.63}, "method": "Learned potentials made this structure. NEP89 quenched the two films, and PET-MAD relaxed them, and then, with every mass set to 25 u, melted the middle of the stack at 5000 K, held it at 3200 K for 4.5 ps, cooled it to 1400 K in 9 ps and then to 100 K, and relaxed it. r²SCAN at 500 eV (PAW, Γ point, dipole correction) then relaxed it for up to 12 steps, towards 0.12 eV/Å. Atoms tagged 0 stayed where the potentials put them, and those tagged 2 moved as one body. The undoped stacks' and crystalline oxides' values were calculated beforehand in the DFT code, with the same PAW files. A threshold shift is the vacuum step of a blank, which is the same stack with a layer of HfO₂, less this stack's.", "check_against_measurements": "This method missed its check: for six elements, differences between mean shifts were 0.32 V off, where 0.25 was allowed and predicting no change gives 0.44. That supports a large change's direction, and not its size. The other quantities are unchecked. No measured shift was compared for B. No measured shift was compared for Ra.", "limits": "There is no silicon channel, gate metal or fixed charge, and the layer was put at the interface by hand. The potentials have no explicit long-range electrostatics. PET-MAD's energies favour large dipoles more than r²SCAN's do, so it probably exaggerates differences between layers. The slab's free faces can set its gap. The melt's height is fixed by an assumed volume for each oxide, which the added thickness mostly repeats.", "note": "This is one small glass. Its step scatters from glass to glass by 0.6 to 1.2 V, depending on the layer, so only the mean of many is a prediction. A state's shares are as the DFT code divides it among the atoms, and another division would give other shares.", "zero_of_the_shifts": "The blank only adds HfO₂ to HfO₂, which should shift nothing, yet its vacuum step lies 0.26 ± 0.05 V from that of the stack with no layer, for an unknown cause. So the zero of these shifts is unsure by about that much, and those from the blank were mostly more negative than the measured ones.", "threshold_shift_of_all_cells_V": {"mean": -0.933, "standard_error": 0.08, "cells": 128, "mean_from_the_stack_with_no_layer": -0.669}, "r2SCAN": {"vacuum_step_hafnia_less_silica_eV": 0.125, "slab_gap_eV": 3.943, "highest_filled_state_shares": {"O": 0.95, "Si": 0.0, "Hf": 0.05, "Ra": 0.0, "B": 0.0}, "lowest_empty_state_shares": {"O": 0.7, "Si": 0.19, "Hf": 0.04, "Ra": 0.06, "B": 0.01}, "threshold_shift_V": -1.65, "largest_force_left_eV_per_angstrom": 0.096, "dopants": {"B": {"effective_coordination_number": 2.96, "oxygen_bond_angstrom": 1.373, "share_of_its_oxygens_on_Si": 0.17, "share_of_its_oxygens_on_Hf": 0.83}, "Ra": {"effective_coordination_number": 6.13, "oxygen_bond_angstrom": 2.835, "share_of_its_oxygens_on_Si": 0.32, "share_of_its_oxygens_on_Hf": 0.76}}, "Si_O_Si_bridges": 45, "oxygens_on_one_Si": 6, "O_O_bonds": 0}, "structure_from_the_learned_potentials": {"cell_angstrom": [10.5, 10.5, 29.0], "elements": "O Si Si O O O Si O O O O Si O Si Si O Si Si O O O Si Si O O O O O O O O O Si O O O Si Si O O O Si O O O O Si O Si O Si O O O O Si O O Si Si O O Si Si O O Si O Si O O O Hf O O Hf O O Hf O O O Hf Hf Hf O O Hf O O Hf O O Hf O O O Hf O O O O O O Hf Hf O O O O O O O O O O O Hf Hf O O O O O O Hf Hf O O Hf O O Hf Hf Hf O O O O Hf O Hf Hf Hf O O Ra O B O O O Ra Ra Ra O O B O B O B", "tags": "110111100111101011111011101101111001010000000011000001100111110010010000122122112221122122111222111111122111211212221221112122122211222221111221111111111111111111", "positions_angstrom": [[1.656, 2.649, 9.421], [2.002, 8.192, 9.215], [0.545, 3.571, 8.72], [0.791, 2.523, 11.887], [10.29, 4.404, 9.92], [8.48, 2.689, 11.746], [4.857, 2.566, 11.534], [4.433, 6.752, 5.134], [5.133, 9.379, 5.629], [9.008, 9.43, 10.73], [4.881, 5.517, 9.397], [9.53, 5.619, 10.685], [9.749, 0.574, 12.669], [8.955, 9.348, 6.77], [2.569, 6.22, 14.398], [5.259, 4.156, 5.189], [1.041, 7.456, 12.017], [9.426, 9.522, 12.309], [2.305, 6.822, 12.831], [5.268, 2.002, 10.033], [8.255, 5.223, 11.66], [8.358, 6.497, 8.024], [3.59, 9.964, 10.87], [6.497, 1.441, 15.614], [3.374, 3.239, 11.422], [4.256, 7.725, 7.571], [8.968, 6.612, 9.531], [0.003, 6.231, 11.814], [6.817, 6.023, 7.947], [5.986, 3.683, 11.915], [0.206, 8.633, 12.822], [8.164, 9.066, 13.264], [5.809, 0.598, 9.354], [9.848, 2.943, 7.746], [9.446, 10.3, 7.984], [3.457, 9.121, 12.188], [4.066, 5.213, 5.568], [2.118, 2.318, 10.937], [5.896, 3.523, 7.6], [5.955, 1.586, 5.674], [10.474, 4.151, 5.457], [6.244, 3.152, 6.054], [1.408, 8.662, 7.807], [2.59, 8.597, 5.566], [10.284, 9.016, 5.844], [8.441, 7.936, 7.344], [7.454, 3.861, 11.275], [9.886, 1.249, 10.11], [6.064, 0.06, 6.288], [7.864, 3.404, 5.867], [1.165, 8.214, 6.274], [2.559, 4.74, 5.12], [1.379, 4.453, 7.623], [7.415, 0.566, 9.455], [2.692, 0.82, 10.973], [1.242, 4.994, 6.071], [0.971, 6.608, 6.103], [2.528, 6.648, 9.165], [9.847, 1.83, 11.626], [8.944, 0.078, 9.509], [5.206, 10.068, 10.469], [7.201, 4.057, 9.684], [9.262, 3.897, 6.532], [3.867, 6.323, 8.36], [3.117, 9.283, 9.49], [5.434, 0.229, 7.788], [4.122, 8.143, 5.973], [1.104, 8.14, 10.55], [6.134, 4.733, 8.661], [9.126, 5.378, 7.174], [7.634, 10.082, 6.131], [3.843, 5.244, 7.166], [5.532, 10.266, 16.288], [5.614, 7.724, 22.064], [5.612, 10.448, 21.87], [5.437, 10.3, 19.767], [9.113, 7.724, 22.062], [7.365, 5.238, 23.825], [0.621, 2.366, 18.375], [9.038, 6.837, 18.066], [9.116, 10.447, 21.87], [0.362, 2.797, 23.875], [9.113, 3.945, 23.452], [7.2, 2.433, 18.676], [3.858, 2.379, 18.5], [3.862, 5.238, 23.825], [9.111, 2.473, 22.062], [5.542, 5.148, 16.018], [3.862, 8.046, 23.877], [7.363, 2.796, 23.88], [1.966, 5.408, 19.646], [0.39, 6.564, 20.275], [3.034, 1.734, 14.23], [9.114, 9.194, 23.454], [0.364, 8.046, 23.876], [0.364, 10.489, 23.827], [6.828, 3.469, 16.864], [7.775, 8.019, 17.122], [4.502, 10.432, 14.534], [6.064, 3.683, 14.728], [7.312, 6.547, 20.23], [7.754, 4.136, 19.481], [3.971, 1.13, 20.131], [0.362, 5.239, 23.825], [2.114, 3.944, 23.451], [2.468, 3.047, 15.636], [2.285, 6.747, 18.199], [7.077, 1.075, 20.138], [7.363, 10.487, 23.827], [7.076, 6.429, 15.964], [6.882, 9.072, 15.28], [9.115, 5.198, 21.867], [0.497, 1.431, 20.097], [2.114, 10.447, 21.87], [5.614, 5.198, 21.869], [5.614, 2.473, 22.064], [5.387, 3.43, 19.248], [5.614, 3.945, 23.452], [7.363, 6.609, 22.351], [2.362, 3.494, 19.176], [3.847, 9.103, 16.757], [6.096, 8.862, 18.01], [2.114, 2.473, 22.062], [2.471, 1.588, 17.285], [3.863, 2.797, 23.878], [3.863, 1.358, 22.353], [9.138, 5.613, 19.688], [7.364, 8.046, 23.879], [2.112, 5.198, 21.868], [2.113, 9.194, 23.452], [3.978, 8.896, 19.706], [3.909, 6.108, 20.173], [0.362, 6.608, 22.351], [5.614, 9.195, 23.454], [0.362, 1.358, 22.352], [2.113, 7.725, 22.06], [3.863, 10.488, 23.828], [0.647, 3.171, 16.349], [4.87, 1.408, 12.682], [5.788, 5.288, 19.78], [0.036, 4.376, 18.869], [7.362, 1.359, 22.353], [3.863, 6.609, 22.351], [4.055, 7.697, 18.173], [9.0, 1.766, 17.96], [0.212, 0.324, 17.477], [1.04, 9.386, 19.681], [8.497, 9.902, 17.624], [6.498, 2.788, 15.674], [1.598, 7.104, 15.307], [2.117, 4.669, 14.488], [9.08, 8.342, 15.417], [1.647, 9.712, 15.339], [9.993, 5.486, 15.751], [5.475, 7.856, 12.873], [5.32, 6.072, 17.931], [4.196, 6.256, 14.783], [4.149, 1.043, 13.813], [3.988, 3.761, 16.736], [8.11, 8.851, 14.648], [5.46, 0.994, 17.997], [9.361, 0.428, 17.646]]}, "structure_after_r2SCAN": {"cell_angstrom": [10.5, 10.5, 29.0], "elements": "O Si Si O O O Si O O O O Si O Si Si O Si Si O O O Si Si O O O O O O O O O Si O O O Si Si O O O Si O O O O Si O Si O Si O O O O Si O O Si Si O O Si Si O O Si O Si O O O Hf O O Hf O O Hf O O O Hf Hf Hf O O Hf O O Hf O O Hf O O O Hf O O O O O O Hf Hf O O O O O O O O O O O Hf Hf O O O O O O Hf Hf O O Hf O O Hf Hf Hf O O O O Hf O Hf Hf Hf O O Ra O B O O O Ra Ra Ra O O B O B O B", "tags": "110111100111101011111011101101111001010000000011000001100111110010010000122122112221122122111222111111122111211212221221112122122211222221111221111111111111111111", "positions_angstrom": [[1.659, 2.658, 9.393], [2.016, 8.219, 9.21], [0.545, 3.571, 8.72], [0.777, 2.579, 11.855], [10.294, 4.421, 9.902], [8.467, 2.704, 11.736], [4.84, 2.634, 11.463], [4.433, 6.752, 5.134], [5.133, 9.379, 5.629], [9.024, 9.463, 10.67], [4.877, 5.506, 9.382], [9.544, 5.642, 10.671], [9.766, 0.604, 12.623], [8.955, 9.348, 6.77], [2.508, 6.313, 14.269], [5.259, 4.156, 5.189], [1.045, 7.517, 11.962], [9.417, 9.559, 12.252], [2.338, 6.875, 12.685], [5.242, 2.043, 9.967], [8.272, 5.23, 11.629], [8.358, 6.497, 8.024], [3.55, 10.023, 10.848], [6.311, 1.628, 15.398], [3.363, 3.321, 11.351], [4.256, 7.725, 7.571], [8.97, 6.63, 9.518], [0.013, 6.278, 11.768], [6.817, 6.023, 7.947], [5.977, 3.734, 11.824], [0.191, 8.679, 12.758], [8.121, 9.133, 13.149], [5.791, 0.62, 9.355], [9.848, 2.943, 7.746], [9.446, 10.3, 7.984], [3.31, 9.226, 12.168], [4.066, 5.213, 5.568], [2.112, 2.379, 10.921], [5.896, 3.523, 7.6], [5.955, 1.586, 5.674], [10.474, 4.151, 5.457], [6.244, 3.152, 6.054], [1.408, 8.662, 7.807], [2.59, 8.597, 5.566], [10.284, 9.016, 5.844], [8.441, 7.936, 7.344], [7.464, 3.882, 11.242], [9.865, 1.308, 10.072], [6.064, 0.06, 6.288], [7.864, 3.404, 5.867], [1.165, 8.214, 6.274], [2.559, 4.74, 5.12], [1.379, 4.453, 7.623], [7.4, 0.596, 9.434], [2.674, 0.886, 10.909], [1.242, 4.994, 6.071], [0.971, 6.608, 6.103], [2.543, 6.671, 9.17], [9.843, 1.865, 11.599], [8.934, 0.121, 9.49], [5.178, 10.102, 10.469], [7.24, 4.062, 9.642], [9.262, 3.897, 6.532], [3.867, 6.323, 8.36], [3.122, 9.32, 9.459], [5.434, 0.229, 7.788], [4.122, 8.143, 5.973], [1.06, 8.189, 10.487], [6.134, 4.733, 8.661], [9.126, 5.378, 7.174], [7.634, 10.082, 6.131], [3.843, 5.244, 7.166], [5.458, 10.434, 16.161], [5.538, 7.958, 21.874], [5.536, 10.682, 21.68], [5.351, 10.521, 19.603], [9.037, 7.958, 21.872], [7.289, 5.472, 23.635], [0.529, 2.56, 18.183], [8.938, 7.014, 17.89], [9.04, 10.681, 21.68], [0.287, 3.031, 23.685], [9.037, 4.179, 23.262], [7.105, 2.639, 18.487], [3.758, 2.586, 18.325], [3.786, 5.473, 23.635], [9.035, 2.708, 21.872], [5.47, 5.333, 15.874], [3.786, 8.281, 23.687], [7.287, 3.03, 23.69], [1.882, 5.63, 19.467], [0.303, 6.777, 20.086], [2.963, 1.812, 14.071], [9.039, 9.428, 23.264], [0.288, 8.28, 23.686], [0.288, 10.723, 23.637], [6.74, 3.637, 16.652], [7.683, 8.205, 16.983], [4.418, 10.496, 14.399], [5.949, 3.885, 14.527], [7.236, 6.764, 20.042], [7.66, 4.344, 19.292], [3.91, 1.371, 19.963], [0.286, 5.473, 23.635], [2.038, 4.178, 23.261], [2.398, 3.167, 15.462], [2.203, 6.997, 18.058], [7.005, 1.3, 19.953], [7.287, 10.721, 23.637], [6.962, 6.656, 15.747], [6.842, 9.285, 15.14], [9.039, 5.432, 21.677], [0.412, 1.678, 19.916], [2.038, 10.681, 21.68], [5.538, 5.432, 21.679], [5.538, 2.707, 21.874], [5.3, 3.645, 19.037], [5.538, 4.179, 23.262], [7.287, 6.843, 22.161], [2.276, 3.728, 18.968], [3.788, 9.257, 16.609], [6.014, 9.052, 17.879], [2.038, 2.707, 21.872], [2.396, 1.749, 17.119], [3.787, 3.031, 23.688], [3.787, 1.592, 22.163], [9.062, 5.808, 19.504], [7.288, 8.28, 23.689], [2.036, 5.432, 21.678], [2.038, 9.428, 23.262], [3.889, 9.133, 19.549], [3.841, 6.34, 19.985], [0.286, 6.842, 22.161], [5.538, 9.429, 23.264], [0.286, 1.592, 22.162], [2.037, 7.959, 21.87], [3.787, 10.722, 23.638], [0.584, 3.333, 16.164], [4.846, 1.481, 12.594], [5.724, 5.482, 19.606], [-0.056, 4.587, 18.662], [7.286, 1.593, 22.163], [3.787, 6.843, 22.161], [3.994, 7.895, 18.05], [8.899, 1.987, 17.747], [0.092, 0.497, 17.332], [0.957, 9.559, 19.538], [8.334, 10.148, 17.424], [6.362, 2.973, 15.464], [1.528, 7.224, 15.122], [2.057, 4.767, 14.305], [9.044, 8.528, 15.317], [1.551, 9.864, 15.198], [9.92, 5.638, 15.659], [5.384, 8.087, 12.985], [5.263, 6.265, 17.767], [4.111, 6.383, 14.69], [4.085, 1.118, 13.7], [3.898, 3.925, 16.549], [8.071, 9.015, 14.547], [5.379, 1.2, 17.824], [9.244, 0.641, 17.463]]}, "run_times": ["melt and quench of 2 cells with the learned potential PET-MAD, 64 runs (162 atoms): 3,363 to 5,382 s each on 4 vCPUs (AMD EPYC).", "r²SCAN relaxation, 128 runs (162 atoms): 277 to 1,927 s each on 16 vCPUs (AMD EPYC, Intel Xeon).", "HSE06 single point, 4 runs (162 atoms): 402 to 919 s each on 16 vCPUs (AMD EPYC, Intel Xeon)."]}